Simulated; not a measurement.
{"material": "amorphous SiO₂/largely crystalline HfO₂ with an oxide layer of 50% Ca and 50% Nb, at 3.6×10¹⁴ cations/cm²", "family": "thinner and thicker dipole layers between amorphous silica and largely crystalline hafnia", "design": {"dopant": "Ca", "codopant": "Nb", "share": 50, "cations": 4}, "added_cations_1e14_per_cm2": {"Ca": 1.81, "Nb": 1.81}, "method": "Learned potentials made this structure. NEP89 quenched the two films, and PET-MAD relaxed them, and then, with every mass set to 25 u, melted the middle of the stack at 5000 K, held it at 3200 K for 4.5 ps, cooled it to 1400 K in 9 ps and then to 100 K, and relaxed it. r²SCAN at 500 eV (PAW, Γ point, dipole correction) then relaxed it for up to 12 steps, towards 0.12 eV/Å. Atoms tagged 0 stayed where the potentials put them, and those tagged 2 moved as one body. The undoped stacks' and crystalline oxides' values were calculated beforehand in the DFT code, with the same PAW files. A threshold shift is the vacuum step of a blank, which is the same stack with a layer of HfO₂, less this stack's. The blank's layer has as many cations as this one. What HSE06 adds to the blank is taken from a blank with eight. No cell was tested for whether bonds still join the silica to the hafnia.", "check_against_measurements": "At this dose the method failed its check. With La, Al and Y, mean shifts from the blank were 0.165 V off, where predicting no shift gives 0.166, though the three came out in the measured order. From the stack with no layer, which wasn't the check's zero, they were 0.05 V off. The measured values were interpolated or scaled from other doses, and the other elements and quantities are unchecked at this one. No measured shift was compared for Ca. No measured shift was compared for Nb.", "limits": "There is no silicon channel, gate metal or fixed charge, and the layer was put at the interface by hand. The potentials have no explicit long-range electrostatics. PET-MAD's energies favour large dipoles more than r²SCAN's do, so it probably exaggerates differences between layers. The slab's free faces can set its gap. The melt's height is fixed by an assumed volume for each oxide, which the added thickness mostly repeats.", "note": "This is one small glass. Its step scatters from glass to glass by 0.6 to 1.2 V, depending on the layer, so only the mean of many is a prediction. A state's shares are as the DFT code divides it among the atoms, and another division would give other shares.", "zero_of_the_shifts": "The blank only adds HfO₂ to HfO₂, which should shift nothing, yet its vacuum step lies 0.21 ± 0.05 V from that of the stack with no layer, for an unknown cause. So the zero of these shifts is unsure by about that much, and those from the blank were mostly more negative than the measured ones.", "threshold_shift_of_all_cells_V": {"mean": -0.224, "standard_error": 0.067, "cells": 128, "mean_from_the_stack_with_no_layer": -0.011}, "r2SCAN": {"vacuum_step_hafnia_less_silica_eV": 0.308, "slab_gap_eV": 3.142, "highest_filled_state_shares": {"Si": 0.0, "O": 0.96, "Hf": 0.03, "Ca": 0.0, "Nb": 0.0}, "lowest_empty_state_shares": {"Si": 0.0, "O": 0.32, "Hf": 0.06, "Ca": 0.0, "Nb": 0.61}, "threshold_shift_V": -0.807, "largest_force_left_eV_per_angstrom": 0.094, "dopants": {"Ca": {"effective_coordination_number": 4.45, "oxygen_bond_angstrom": 2.37, "share_of_its_oxygens_on_Si": 0.5, "share_of_its_oxygens_on_Hf": 0.6}, "Nb": {"effective_coordination_number": 4.81, "oxygen_bond_angstrom": 1.936, "share_of_its_oxygens_on_Si": 0.18, "share_of_its_oxygens_on_Hf": 0.73}}, "Si_O_Si_bridges": 43, "oxygens_on_one_Si": 10, "O_O_bonds": 0}, "structure_from_the_learned_potentials": {"cell_angstrom": [10.5, 10.5, 29.0], "elements": "Si O O Si Si Si Si O O Si Si O Si O O O O O O Si O O Si O O O O Si O Si O Si O O O O O O Si O O O Si O Si O Si Si O Si O Si Si O O Si O O O O O O O Si O Si O O O O O O O O O O Hf O O O O O O Hf Hf O Hf Hf Hf Hf O Hf O O Hf Hf Hf O O O O O O Hf Hf O O O O O O O Hf O O Hf O O O O O Hf O Hf O O O O O O O Hf O Hf O Hf Hf O O O Hf O Hf Hf Ca Ca Nb O O O O O Nb O O", "tags": "11100111110010101000110110011010100010101011100001110010100110110111010111121121121111111211121121112122112111212211122121112212122112112111221111111111111", "positions_angstrom": [[4.881, 4.667, 12.359], [3.388, 8.075, 11.798], [0.213, 9.55, 12.054], [3.596, 3.694, 6.753], [5.059, 10.08, 8.573], [7.802, 4.768, 12.181], [0.472, 7.023, 14.196], [0.802, 1.595, 12.163], [6.976, 1.216, 14.093], [1.402, 0.07, 12.358], [6.963, 6.134, 8.34], [6.933, 4.547, 8.631], [9.451, 9.808, 11.077], [4.485, 0.013, 5.363], [6.913, 8.164, 12.139], [4.47, 0.942, 7.877], [2.275, 3.062, 13.553], [0.477, 1.61, 8.02], [4.698, 9.013, 7.425], [1.615, 8.083, 7.212], [1.322, 6.714, 12.873], [10.323, 5.81, 9.492], [4.222, 6.594, 6.706], [0.789, 4.134, 11.632], [7.762, 3.606, 11.028], [10.227, 4.294, 7.362], [6.672, 10.283, 8.74], [3.85, 9.558, 11.369], [4.697, 4.663, 10.747], [5.058, 1.201, 6.36], [6.339, 5.318, 12.638], [3.952, 9.093, 5.962], [9.987, 0.153, 9.83], [4.401, 7.62, 5.425], [2.312, 8.982, 6.003], [0.42, 6.954, 7.14], [1.521, 7.752, 15.207], [8.428, 6.353, 7.638], [4.244, 3.36, 9.879], [5.656, 6.439, 7.448], [6.756, 9.305, 14.892], [4.059, 3.789, 8.301], [1.816, 2.907, 12.012], [3.051, 2.751, 10.894], [7.108, 3.209, 9.545], [4.502, 2.638, 5.909], [7.608, 0.792, 7.841], [0.862, 3.185, 7.837], [8.03, 2.126, 8.712], [7.78, 7.4, 11.022], [7.705, 6.426, 14.889], [1.006, 4.999, 10.253], [9.959, 5.845, 7.879], [2.048, 3.235, 6.737], [8.359, 0.149, 11.95], [10.395, 0.1, 8.274], [6.892, 6.96, 9.733], [1.39, 3.783, 9.264], [3.802, 5.15, 6.105], [4.472, 9.496, 9.906], [2.535, 10.472, 11.229], [8.996, 0.065, 7.412], [9.691, 7.934, 13.932], [2.688, 6.657, 12.024], [0.916, 9.347, 8.013], [8.741, 5.198, 14.915], [5.653, 2.504, 9.858], [2.232, 6.01, 10.601], [6.688, 1.162, 6.525], [8.683, 4.33, 16.284], [2.917, 7.122, 7.621], [8.534, 4.203, 13.56], [3.779, 5.768, 12.879], [1.355, 3.638, 19.023], [1.279, 0.897, 19.234], [6.76, 0.31, 23.637], [4.489, 4.024, 17.569], [3.214, 2.49, 16.892], [8.69, 6.086, 21.997], [1.01, 8.207, 19.106], [0.08, 2.473, 16.382], [9.954, 4.046, 21.256], [8.543, 6.083, 11.637], [3.767, 2.82, 14.816], [0.221, 4.172, 17.49], [7.958, 7.393, 17.314], [10.044, 0.533, 16.796], [10.06, 7.344, 18.021], [0.151, 2.402, 20.23], [5.288, 5.886, 22.507], [9.174, 7.609, 19.892], [6.424, 6.789, 18.522], [9.662, 5.436, 18.778], [3.6, 9.477, 22.465], [5.569, 2.372, 20.725], [10.324, 5.953, 20.74], [7.626, 7.664, 21.291], [9.996, 8.827, 16.696], [4.356, 0.826, 15.202], [2.001, 10.286, 13.808], [6.672, 4.887, 23.481], [4.179, 4.619, 15.652], [0.392, 7.587, 21.761], [5.52, 9.928, 22.447], [7.152, 10.454, 18.879], [3.517, 7.698, 20.096], [7.434, 2.752, 21.547], [6.27, 6.213, 20.607], [4.857, 7.002, 17.399], [6.734, 8.551, 19.576], [2.012, 2.549, 21.382], [3.452, 5.287, 18.708], [2.764, 0.621, 21.21], [6.086, 7.957, 22.617], [5.917, 2.64, 16.4], [6.707, 9.981, 12.96], [4.186, 2.85, 19.292], [6.405, 0.342, 20.83], [4.646, 4.173, 21.484], [9.171, 10.236, 18.865], [3.533, 6.618, 23.009], [2.9, 4.145, 20.389], [6.716, 1.994, 19.055], [8.502, 8.439, 15.42], [8.568, 9.343, 21.908], [9.912, 0.878, 21.352], [1.18, 6.146, 17.433], [8.925, 2.473, 23.586], [6.393, 4.684, 18.109], [1.861, 5.712, 20.974], [4.48, 1.364, 22.033], [7.65, 3.084, 17.646], [1.533, 0.238, 16.422], [8.202, 1.002, 22.468], [4.877, 3.312, 13.203], [10.248, 9.366, 20.597], [8.326, 4.129, 22.682], [7.949, 1.153, 16.944], [3.116, 9.126, 17.292], [3.797, 0.21, 19.61], [2.483, 7.745, 21.765], [1.479, 9.676, 21.513], [2.819, 0.728, 17.946], [2.866, 7.298, 18.314], [5.29, 6.634, 15.045], [9.174, 1.727, 13.649], [6.157, 0.789, 15.803], [9.317, 0.001, 15.037], [4.099, 8.489, 14.717], [8.933, 8.401, 10.505], [5.876, 10.206, 17.342], [9.396, 2.852, 18.672], [2.631, 9.267, 15.351], [10.335, 5.666, 14.906], [4.894, 10.258, 12.353]]}, "structure_after_r2SCAN": {"cell_angstrom": [10.5, 10.5, 29.0], "elements": "Si O O Si Si Si Si O O Si Si O Si O O O O O O Si O O Si O O O O Si O Si O Si O O O O O O Si O O O Si O Si O Si Si O Si O Si Si O O Si O O O O O O O Si O Si O O O O O O O O O O Hf O O O O O O Hf Hf O Hf Hf Hf Hf O Hf O O Hf Hf Hf O O O O O O Hf Hf O O O O O O O Hf O O Hf O O O O O Hf O Hf O O O O O O O Hf O Hf O Hf Hf O O O Hf O Hf Hf Ca Ca Nb O O O O O Nb O O", "tags": "11100111110010101000110110011010100010101011100001110010100110110111010111121121121111111211121121112122112111212211122121112212122112112111221111111111111", "positions_angstrom": [[4.913, 4.698, 12.314], [3.408, 8.112, 11.774], [0.194, 9.644, 12.068], [3.596, 3.694, 6.753], [5.059, 10.08, 8.573], [7.819, 4.814, 12.154], [0.542, 7.131, 14.116], [0.833, 1.671, 12.114], [6.993, 1.296, 13.998], [1.417, 0.143, 12.299], [6.963, 6.134, 8.34], [6.933, 4.547, 8.631], [9.443, 9.846, 11.068], [4.485, 0.013, 5.363], [6.89, 8.227, 12.094], [4.47, 0.942, 7.877], [2.31, 3.131, 13.544], [0.477, 1.61, 8.02], [4.698, 9.013, 7.425], [1.615, 8.083, 7.212], [1.336, 6.77, 12.773], [10.335, 5.824, 9.482], [4.222, 6.594, 6.706], [0.825, 4.205, 11.627], [7.776, 3.631, 11.018], [10.227, 4.294, 7.362], [6.672, 10.283, 8.74], [3.825, 9.601, 11.334], [4.768, 4.697, 10.697], [5.058, 1.201, 6.36], [6.361, 5.355, 12.633], [3.952, 9.093, 5.962], [9.998, 0.179, 9.822], [4.401, 7.62, 5.425], [2.312, 8.982, 6.003], [0.42, 6.954, 7.14], [1.616, 7.882, 15.081], [8.428, 6.353, 7.638], [4.273, 3.383, 9.877], [5.656, 6.439, 7.448], [6.816, 9.394, 14.816], [4.059, 3.789, 8.301], [1.846, 2.978, 12.012], [3.08, 2.808, 10.894], [7.116, 3.215, 9.547], [4.502, 2.638, 5.909], [7.608, 0.792, 7.841], [0.862, 3.185, 7.837], [8.03, 2.126, 8.712], [7.77, 7.447, 10.999], [7.783, 6.511, 14.795], [1.036, 5.029, 10.229], [9.959, 5.845, 7.879], [2.048, 3.235, 6.737], [8.322, 0.194, 11.881], [10.395, 0.1, 8.274], [6.888, 6.988, 9.712], [1.39, 3.783, 9.264], [3.802, 5.15, 6.105], [4.477, 9.479, 9.89], [2.492, 10.477, 11.115], [8.996, 0.065, 7.412], [9.746, 8.025, 13.865], [2.714, 6.69, 11.957], [0.916, 9.347, 8.013], [8.826, 5.293, 14.84], [5.666, 2.5, 9.856], [2.278, 6.036, 10.527], [6.688, 1.162, 6.525], [8.772, 4.429, 16.204], [2.917, 7.122, 7.621], [8.594, 4.271, 13.511], [3.79, 5.785, 12.805], [1.476, 3.762, 18.928], [1.434, 1.028, 19.158], [6.9, 0.436, 23.537], [4.598, 4.142, 17.48], [3.291, 2.617, 16.827], [8.83, 6.212, 21.897], [1.155, 8.302, 18.999], [0.156, 2.573, 16.288], [10.094, 4.172, 21.155], [8.539, 6.13, 11.594], [3.832, 2.884, 14.775], [0.336, 4.279, 17.406], [8.078, 7.479, 17.211], [10.144, 0.635, 16.695], [10.199, 7.452, 17.918], [0.28, 2.532, 20.138], [5.427, 6.012, 22.406], [9.32, 7.734, 19.795], [6.55, 6.892, 18.43], [9.785, 5.553, 18.687], [3.74, 9.604, 22.365], [5.704, 2.507, 20.633], [10.461, 6.08, 20.645], [7.766, 7.79, 21.19], [10.09, 8.928, 16.591], [4.414, 0.871, 15.201], [2.1, 10.39, 13.716], [6.812, 5.014, 23.38], [4.27, 4.699, 15.55], [0.532, 7.713, 21.661], [5.66, 10.055, 22.346], [7.281, 10.569, 18.796], [3.669, 7.81, 19.992], [7.574, 2.879, 21.447], [6.421, 6.323, 20.5], [4.989, 7.094, 17.298], [6.883, 8.662, 19.475], [2.152, 2.675, 21.281], [3.561, 5.403, 18.61], [2.904, 0.747, 21.109], [6.225, 8.083, 22.517], [5.998, 2.73, 16.324], [6.67, 10.059, 12.9], [4.309, 2.977, 19.201], [6.545, 0.468, 20.729], [4.786, 4.299, 21.383], [9.302, 10.371, 18.762], [3.673, 6.744, 22.908], [3.032, 4.262, 20.305], [6.828, 2.108, 18.959], [8.571, 8.536, 15.353], [8.708, 9.47, 21.808], [10.052, 1.004, 21.252], [1.289, 6.243, 17.302], [9.064, 2.599, 23.486], [6.505, 4.79, 18.02], [2.0, 5.838, 20.874], [4.62, 1.49, 21.933], [7.758, 3.19, 17.56], [1.632, 0.329, 16.357], [8.342, 1.128, 22.367], [4.91, 3.324, 13.121], [10.387, 9.492, 20.517], [8.466, 4.255, 22.582], [8.037, 1.262, 16.852], [3.236, 9.215, 17.183], [3.946, 0.325, 19.51], [2.623, 7.871, 21.664], [1.618, 9.802, 21.413], [2.938, 0.828, 17.862], [2.997, 7.394, 18.225], [5.398, 6.717, 14.952], [9.18, 1.807, 13.565], [6.251, 0.873, 15.75], [9.376, 0.107, 14.955], [4.197, 8.557, 14.596], [8.939, 8.437, 10.492], [6.0, 10.275, 17.269], [9.505, 2.973, 18.582], [2.764, 9.377, 15.256], [10.411, 5.769, 14.82], [4.85, 10.352, 12.298]]}, "run_times": ["melt and quench of 2 cells with the learned potential PET-MAD, 64 runs (155 atoms): 2,238 to 5,243 s each on 4 vCPUs (AMD EPYC, Intel Xeon).", "r²SCAN relaxation, 128 runs (155 atoms): 98 to 640 s each on 16 vCPUs (AMD EPYC, Intel Xeon).", "HSE06 single point, 4 runs (155 atoms): 400 to 647 s each on 16 vCPUs (AMD EPYC)."]}